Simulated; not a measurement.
{"formula": "C15H10BrFO", "space_group": "P-1", "property": "relaxed structure and formation energy", "method": {"name": "r²SCAN+rVV10", "program": "dft", "known_error": "On molecular and organic crystals with hydrogen in our tests, none with a Hubbard U, it put 14 formation energies 0.1 eV per atom below their measured enthalpies, and made volumes 5% too small, on average. Its competing phases and elements may have used any of our builds. Put on one zero, their energies agreed within 0.13 meV per atom in nine of ten, but about one magnetic run in fifty ended in another state."}, "notes": ["A learned potential took the relaxation's first steps, and DFT finished it. No distortion of lower symmetry was looked for, except any that an order of spins or orbitals brings, so the crystal may be unstable against one.", "The hull is built from a list of measured and predicted phases of these elements, in the same method. Most of those were relaxed by a learned potential and then loosely by DFT, which in a few left the potential's cell as it was.", "The formation energy leaves out zero-point energy, which matters with so much hydrogen.", "The cohesive energy is relative to free atoms, and not to free molecules.", "An organic compound can lie far above the hull and still keep, since its bonds change only over high barriers.", "The groups are judged by their atoms' distances, and leave out bonds to metals.", "A label such as C1 counts that element's sites, in the structure's order.", "The formation energy is relative to graphite, H₂ molecules, O₂ molecules, solid Br₂ and F₂ molecules.", "Our list of phases has no other structure of this formula, so none was compared.", "In a crystal of molecules, the gap in r²SCAN+rVV10 was typically 35 to 45% narrower than by G₀W₀ in our tests."], "structure": {"cell": {"a": 5.806, "b": 7.26, "c": 13.895, "alpha": 92.09, "beta": 96.61, "gamma": 92.69}, "sites": [["C", "2i", 0.0067, 0.0651, 0.1713], ["C", "2i", 0.0923, 0.9009, 0.6365], ["C", "2i", 0.1125, 0.0286, 0.3402], ["C", "2i", 0.1642, 0.009, 0.2455], ["C", "2i", 0.1927, 0.5142, 0.2405], ["C", "2i", 0.2034, 0.862, 0.8087], ["C", "2i", 0.2429, 0.5743, 0.1511], ["C", "2i", 0.25, 0.8482, 0.7118], ["C", "2i", 0.3368, 0.7693, 0.9761], ["C", "2i", 0.3583, 0.533, 0.3211], ["C", "2i", 0.3665, 0.3319, 0.7782], ["C", "2i", 0.3726, 0.801, 0.884], ["C", "2i", 0.423, 0.3903, 0.6898], ["C", "2i", 0.4637, 0.6513, 0.1414], ["C", "2i", 0.4731, 0.2846, 0.9535], ["H", "2i", 0.0462, 0.051, 0.0971], ["H", "2i", 0.0228, 0.4527, 0.2482], ["H", "2i", 0.1289, 0.8915, 0.5619], ["H", "2i", 0.1102, 0.5592, 0.0895], ["H", "2i", 0.1666, 0.7817, 1], ["H", "2i", 0.1961, 0.2719, 0.7865], ["H", "2i", 0.3247, 0.9489, 0.2315], ["H", "2i", 0.3182, 0.4891, 0.3912], ["H", "2i", 0.4119, 0.7926, 0.6955], ["H", "2i", 0.4561, 0.2245, 0.1366], ["O", "2i", 0.2687, 0.2759, 0.9695], ["Br", "2i", 0.1971, 0.3701, 0.5786], ["F", "2i", 0.2677, 0.9743, 0.4117]], "relaxed_in": "r²SCAN+rVV10", "before_relaxation": {"source": "a measured one from the Crystallography Open Database", "space_group": "P-1", "cell": {"a": 5.874, "b": 7.422, "c": 14.038, "alpha": 90.77, "beta": 97.08, "gamma": 92.6}, "sites": [["C", "2i", 0.0026, 0.0627, 0.1727], ["C", "2i", 0.0918, 0.9, 0.6377], ["C", "2i", 0.1089, 0.0281, 0.3408], ["C", "2i", 0.1581, 0.0064, 0.2473], ["C", "2i", 0.1975, 0.5124, 0.2394], ["C", "2i", 0.2037, 0.8627, 0.8082], ["C", "2i", 0.2474, 0.5742, 0.1512], ["C", "2i", 0.2481, 0.8467, 0.7134], ["C", "2i", 0.3384, 0.7732, 0.9761], ["C", "2i", 0.3606, 0.5295, 0.32], ["C", "2i", 0.3677, 0.3326, 0.7772], ["C", "2i", 0.3732, 0.8013, 0.8853], ["C", "2i", 0.4243, 0.3926, 0.6901], ["C", "2i", 0.4652, 0.6517, 0.142], ["C", "2i", 0.4724, 0.2836, 0.952], ["H", "2i", 0.0353, 0.051, 0.1084], ["H", "2i", 0.0503, 0.4578, 0.2449], ["H", "2i", 0.1221, 0.8873, 0.5731], ["H", "2i", 0.1335, 0.5639, 0.0969], ["H", "2i", 0.1909, 0.7897, 0.995], ["H", "2i", 0.2185, 0.2816, 0.7825], ["H", "2i", 0.2961, 0.9537, 0.2348], ["H", "2i", 0.3259, 0.4888, 0.3807], ["H", "2i", 0.3881, 0.7983, 0.7001], ["H", "2i", 0.4782, 0.2205, 0.1311], ["O", "2i", 0.2719, 0.2773, 0.9678], ["Br", "2i", 0.2001, 0.3738, 0.5799], ["F", "2i", 0.2626, 0.9737, 0.413]]}}, "values": {"formation_energy_eV_per_atom": -0.104, "energy_above_hull_meV_per_atom": 232, "cohesive_energy_eV_per_atom": 5.25, "band_gap_eV": 2.24, "gap_is_direct": true, "least_direct_gap_eV": 2.24, "density_g_per_cm3": 1.75, "volume_Å3_per_atom": 10.37, "magnetic_order": "none", "covalent_groups_of_non_metals_per_formula_unit": {"C15H10BrFO": 1}, "dimensions_of_bonding": 0, "is_polar": false, "nearest_neighbours_Å": {"C–H": 1.08, "C–O": 1.23, "C–C": 1.35, "C–F": 1.35, "C–Br": 1.9}, "neighbours": {"C1, C2, C4, C5, C7, C8, C9, C10, C11 and C12": "1 H at 1.08 to 1.09 Å and 2 C at 1.35 to 1.47 Å (C–C–C 118 to 126°)", "C3": "1 F at 1.35 Å and 2 C at 1.38 and 1.39 Å", "C6 and C14": "3 C at 1.40 to 1.49 Å", "C13": "2 C at 1.38 and 1.39 Å (122° apart) and 1 Br at 1.90 Å", "C15": "1 O at 1.23 Å and 2 C at 1.47 and 1.49 Å", "H1, H2, H3, H4, H5, H6, H7, H8, H9 and H10": "1 C at 1.08 to 1.09 Å", "O": "1 C at 1.23 Å", "Br": "1 C at 1.90 Å", "F": "1 C at 1.35 Å"}, "lowest_mixture_of_other_formulas": [{"formula": "C", "share_of_atoms": 0.482}, {"formula": "CH4", "space_group": "I-43m", "share_of_atoms": 0.268, "formation_energy_eV_per_atom": -0.258, "structure_is_from": "the Materials Project"}, {"formula": "(H3O)Br", "space_group": "R3m", "share_of_atoms": 0.179, "formation_energy_eV_per_atom": -0.827, "structure_is_from": "the Materials Project"}, {"formula": "HF", "space_group": "Cmc2_1", "share_of_atoms": 0.071, "formation_energy_eV_per_atom": -1.678, "structure_is_from": "our own calculations"}], "energy_above_that_mixture_meV_per_atom": 232}, "measured": ["Measured at 100 K: a = 5.874 Å, b = 7.422 Å, c = 14.038 Å, α = 90.77°, β = 97.08° and γ = 92.60° (Shu et al., CrystEngComm, 2021; COD 7242548). The relaxed volume is 4.3% smaller. In the measured cell, the relaxed fractional coordinates put every atom but H within 0.05 Å of its measured place, and every H within 0.19 Å. A measured place of H is often rough, above all where it was found with X-rays, which hardly see H and put it too near the atom that it is bonded to."], "notes_on_the_results": {"notes": ["The strongest bonds, judged by their lengths, form separate C₁₅H₁₀OBrF groups, and the shortest contact between those is H–F at 2.41 Å. Between atoms other than H it is C–O at 3.29 Å.", "No moments survive from a start with parallel spins.", "The band gap is direct, at the zone-boundary point k = (−0.5, 0.5, 0.5). Here k is in the reciprocal axes of the conventional cell."]}, "run_times": {"relaxation_and_ground_state": ["The learned potential PET-MAD, first guess at the structure, which DFT may not use (56 atoms): 42 s on 4 vCPUs (AMD EPYC).", "r²SCAN+rVV10 single point (56 atoms, 16 k-points, spin-polarised): 16 s on 16 vCPUs (AMD EPYC).", "r²SCAN+rVV10 relaxation, 3 runs (56 atoms): from 8 s (24 k-points, 2 steps) to 25 s (16 k-points, 13 steps) on 16 vCPUs (AMD EPYC), summing to 54 s.", "r²SCAN+rVV10 single point with band energies, 3 runs (56 atoms, 24 k-points): from 9 s (bands at 15 k-points) to 25 s (bands at 105 k-points) on 16 vCPUs (AMD EPYC), summing to 44 s.", "Together these used 33 vCPU-minutes."]}}